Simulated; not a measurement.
{"formula": "YNi2B2C", "space_group": "I4/mmm", "property": "orbital make-up of the electronic states", "method": {"name": "r²SCAN, with Löwdin's projections of the states", "program": "our DFT code", "known_error": "In our tests on 61 crystals, our DFT code and VASP agreed within 0.05 eV on a centre and 1 point on a share nine times in ten, but another choice of orbitals often changes a share by 10 to 60% of itself, and typically moves a centre by 0.1 eV, or by 0.3 for an early metal's d and 0.7 for a metal's p."}, "notes": ["Our DFT code projects the states on free atoms' orbitals, made orthogonal by Löwdin's method, and our own script averages over energy, so counts and shares are approximate.", "A shell's centre is the mean energy of the middle 80% of its filled states, over all its element's atoms, and its marks are the means around their 10% and 90% points. Its count includes its share of the bonds, so a formally empty shell has one too.", "Energies are from the Fermi level, and states are counted down to −12 eV, or −17 for Y 4d, B 2p and C 2p. A shell may have gaps between its marks, so its centre is a mean and needn't be a level. Weight in a distant band can pull a mark far out, and the centre too.", "Densities of states are of both spins, and are converged to about 5%, except beside narrow peaks and in dips. Those at the Fermi level are averaged over about 0.1 eV, so beside a steep edge they take in its tail.", "The rest of the states lies in shells that aren't named, such as most elements' outer s, or in no orbital, as between the atoms. Most metals' empty p shells aren't projected on, so their neighbours' counts and shares take in part of that weight.", "The d shell of Y is wide enough to take in part of the neighbours' states, so its weight in the filled states and at the Fermi level can be too high."], "structure": {"cell": {"a": 3.519, "c": 10.404}, "sites": [["Y", "2a", 0, 0, 0], ["Ni", "4d", 0, 0.5, 0.25], ["B", "4e", 0, 0, 0.3565], ["C", "2b", 0, 0, 0.5]], "relaxed_in": "r²SCAN", "starting_structure": "a calculated one from the Materials Project"}, "values": {"filled_shells": {"Y 4d": {"electrons_per_atom": 1.9, "centre_eV": -4.0, "lower_mark_eV": null, "upper_mark_eV": -0.7}, "Ni 3d": {"electrons_per_atom": 8.8, "centre_eV": -2.6, "lower_mark_eV": -4.7, "upper_mark_eV": -1.4}, "B 2p": {"electrons_per_atom": 2.6, "centre_eV": -4.92, "lower_mark_eV": -8.9, "upper_mark_eV": -2.0}, "C 2p": {"electrons_per_atom": 3.3, "centre_eV": -5.04, "lower_mark_eV": -9.8, "upper_mark_eV": -1.6}}, "states_at_the_fermi_level_per_eV_per_atom": 0.55, "mean_states_per_eV_per_atom_in_ranges_from_the_fermi_level": {"−1.5 to 0 eV": 0.32, "−0.3 to 0 eV": 0.34, "0 to 0.3 eV": 0.54, "0 to 1.5 eV": 0.34}, "shares_at_the_fermi_level_percent": {"Ni 3d": 50, "Y 4d": 17, "B 2p": 16, "C 2p": 3, "the rest": 13}, "states_at_the_fermi_level_per_eV_per_atom_of_its_element": {"Y 4d": 0.57, "Ni 3d": 0.82, "B 2p": 0.26, "C 2p": 0.1}}, "ground_state": {"method": "r²SCAN", "program": "our DFT code", "energy_above_hull_meV_per_atom": 0, "magnetic_order": "none"}, "notes_on_the_results": {"notes": ["Part of Y 4d lies far down, among the s bands, which pull its lower mark down to −11.3 eV, so that isn't given as a value.", "Within 1.5 eV of the Fermi level the density of states, per eV and atom and averaged over about 0.1 eV, is highest (1.11) at the lower end of that range. Within 1.5 eV of the Fermi level it is lowest (0.15) at −0.45 eV."]}, "run_times": {"this_property": ["Our DFT code, r²SCAN single point with density of states (6 atoms, 11×11×11 k-mesh, 20×20×20 k-mesh for the density of states): 18 s on 16 vCPUs (AMD EPYC)."]}}